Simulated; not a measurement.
{"formula": "Na2Sb4O7", "space_group": "C2/c", "property": "relaxed structure and formation energy", "method": {"name": "r²SCAN", "program": "our DFT code", "known_error": "On oxides and halides in our tests, it missed measured formation enthalpies by 0.07 eV per atom and volumes by 1% on average. Its competing phases and elements may have used one too. Put on one zero, their energies agreed within 0.13 meV per atom in nine of ten, but about one magnetic run in fifty ended in another state."}, "notes": ["A learned potential took the relaxation's first steps, and DFT finished it. No distortion of lower symmetry was looked for, except any that an order of spins or orbitals brings, so the crystal may be unstable against one.", "The values with spin–orbit coupling rest on a further run, with no atom moved. All the others leave it out. In our tests on six compounds, our DFT code and VASP differed by 0.01 eV per atom on average in the coupling's effect on the formation energy.", "The hull is built from a list of measured and predicted phases of these elements, in the same method. Most of those were relaxed by a learned potential and then loosely by DFT, which in a few left the potential's cell as it was.", "A label such as Sb1 counts that element's sites, in the structure's order.", "The formation energy is relative to bcc Na, rhombohedral Sb and O₂ molecules.", "Our list of phases has no other structure of this formula, so none was compared.", "The gap in r²SCAN is typically 20 to 30% too narrow, by our tests."], "values": {"formation_energy_eV_per_atom": -1.57, "energy_above_hull_meV_per_atom": 0, "cohesive_energy_eV_per_atom": 4.05, "band_gap_eV": 3.36, "gap_is_direct": false, "least_direct_gap_eV": 3.59, "density_g_per_cm3": 4.49, "volume_Å3_per_atom": 18.34, "magnetic_order": "none", "formation_energy_with_spin_orbit_eV_per_atom": -1.559, "band_gap_with_spin_orbit_eV": 3.35, "least_direct_gap_with_spin_orbit_eV": 3.58, "dimensions_of_bonding": 3, "is_polar": false, "nearest_neighbours_Å": {"Sb–O": 1.96, "Na–O": 2.29}, "neighbours": {"Na": "6 O (5 at 2.29 to 2.46 and 1 at 3.15 Å) [1 more O at 3.31 Å]", "Sb1": "4 O (2 at 1.99, 1 at 2.11 and 1 at 2.18 Å) [SbO₄, all to one side, with angles of 75 to 150°]", "Sb2": "4 O at 1.96 to 2.33 Å [SbO₄, all to one side, with angles of 73 to 154°]", "O1, O2 and O4": "2 Sb at 1.96 to 2.14 Å and 2 Na at 2.29 to 2.46 Å", "O3": "3 Sb (1 at 1.99, 1 at 2.18 and 1 at 2.33 Å) and 1 Na at 3.15 Å"}, "shortest_distances_of_other_pairs_Å": {"Na–Na": 3.25, "Sb–Sb": 3.32, "Na–Sb": 3.39}, "lowest_mixture_of_other_formulas": [{"formula": "NaSbO3", "space_group": "R-3", "share_of_atoms": 0.692, "formation_energy_eV_per_atom": -1.789, "structure_is_from": "the Materials Project"}, {"formula": "NaSb5O8", "space_group": "P-1", "share_of_atoms": 0.215, "formation_energy_eV_per_atom": -1.486, "structure_is_from": "the Materials Project"}, {"formula": "Sb", "share_of_atoms": 0.092}], "energy_above_that_mixture_meV_per_atom": -11}, "measured": ["Measured at an unlisted temperature: a = 11.030 Å, b = 16.920 Å, c = 5.617 Å and β = 119.11° (Maraine and Pérez, Acta Crystallographica B 33, 1158, 1977; COD 2106189). The relaxed volume is 4.1% larger. In the measured cell, the relaxed fractional coordinates put every atom within 0.19 Å of its measured place.", "Measured: density 4.58 g/cm³.", "Measured: volume 17.61 Å³/atom (diffraction)."], "structure": {"cell": {"a": 11.259, "b": 16.712, "c": 5.688, "beta": 117}, "sites": [["Na", "8f", 0.0801, 0.0931, 0.0731], ["Sb", "8f", 0.1421, 0.2453, 0.682], ["Sb", "8f", 0.214, 0.4318, 0.2758], ["O", "4e", 0, 0.8044, 0.25], ["O", "8f", 0.1357, 0.1357, 0.4932], ["O", "8f", 0.2067, 0.3158, 0.0422], ["O", "8f", 0.1935, 0.0131, 0.8996]], "relaxed_in": "r²SCAN", "before_relaxation": {"source": "a measured one from the Crystallography Open Database", "space_group": "C2/c", "cell": {"a": 11.03, "b": 16.92, "c": 5.617, "beta": 119.11}, "sites": [["Na", "8f", 0.0865, 0.0911, 0.08], ["Sb", "8f", 0.1416, 0.2409, 0.679], ["Sb", "8f", 0.1987, 0.431, 0.254], ["O", "4e", 0, 0.8099, 0.25], ["O", "8f", 0.142, 0.1321, 0.505], ["O", "8f", 0.196, 0.3144, 0.029], ["O", "8f", 0.212, 0.0136, 0.926]]}}, "notes_on_the_results": {"notes": ["Through its 6 O, Na shares edges with 1 Na and 5 Sb, and corners with 3 Na (Na–O–Na 87 to 122°) and 3 Sb. Through its 4 O, Sb1 shares edges with 2 Na and 2 Sb, and corners with 2 Na and 2 Sb (Sb–O–Sb 131 to 154°). Through its 4 O, Sb2 shares edges with 3 Na and 1 Sb, and corners with 1 Na and 3 Sb (Sb–O–Sb 125 to 154°).", "No moments survive from a start with parallel spins.", "The band gap is indirect, from a point near k = (0, 0.67, 0) to a point near k = (0.78, 0, −0.5). The least direct gap lies at a point near k = (0.63, 0.09, −0.52). Here k is in the reciprocal axes of the conventional cell."]}, "run_times": {"relaxation_and_ground_state": ["Our DFT code, r²SCAN single point, 2 runs (26 atoms): 11 s (24 k-points, spin-polarised) and 15 s (96 k-points) on 16 vCPUs (AMD EPYC).", "Our DFT code, r²SCAN single point (26 atoms, 12 k-points): 14 s on 4 vCPUs (AMD EPYC).", "Our DFT code, r²SCAN relaxation (26 atoms, 24 k-points, 8 steps): 15 s on 16 vCPUs (AMD EPYC).", "Our DFT code, r²SCAN single point with band energies, 3 runs (26 atoms, 24 k-points): from 10 s (bands at 24 k-points) to 21 s (bands at 68 k-points) on 16 vCPUs (AMD EPYC), summing to 44 s.", "Our DFT code, r²SCAN+SOC single point with band energies (26 atoms, 12 k-points, bands at 14 k-points): 27 s on 16 vCPUs (AMD EPYC).", "Together these used 31 vCPU-minutes."]}}